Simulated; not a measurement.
{"formula": "BaB2Se4", "space_group": "I4/m", "property": "spin–orbit splittings at the band edges", "method": {"name": "r²SCAN with spin–orbit coupling", "program": "dft", "known_error": "In our tests on 11 semiconductors with no atom heavier than tellurium, r²SCAN's split-off energies were typically 5% under the measured ones (in Carrier and Wei, arXiv:cond-mat/0403409), while its gaps are usually too narrow, and its spin splittings have had only one test against measurement (Sakano et al., arXiv:1205.3005)."}, "notes": ["The bands, and so the gap, were made self-consistent with spin–orbit coupling, with no atom moved.", "The crystal has an inversion, which with time reversal keeps every level twofold, so no band's spins are split.", "Coordinates of k are in the reciprocal axes of the conventional cell.", "The remaining notes are on the crystal's structure and ground state.", "The crystal lies 56 meV per atom above another structure of this formula, one built by analogy with a form of BaB₂S₄, in space group Cc.", "The gap in r²SCAN is typically 20 to 30% too narrow, by our tests."], "structure": {"cell": {"a": 7.888, "c": 5.415}, "sites": [["Ba", "2a", 0, 0, 0], ["B", "4d", 0, 0.5, 0.25], ["Se", "8h", 0.1647, 0.3882, 0]], "relaxed_in": "r²SCAN", "starting_structure": "a calculated one from the Alexandria database"}, "values": {"r²SCAN_gap_without_the_coupling_eV": 2.61, "r²SCAN_gap_with_the_coupling_eV": 2.52, "valence_top_at": "Γ", "conduction_bottom_at": "near k = (0.46, 0.5, 0.21)", "valence_spin_splitting_meV": 0, "valence_spin_splitting_coefficient_α_eV_Å": 0, "conduction_spin_splitting_meV": 0, "conduction_spin_splitting_coefficient_α_eV_Å": 0}, "ground_state": {"method": "r²SCAN", "program": "dft", "energy_above_hull_meV_per_atom": 56, "magnetic_order": "none"}, "notes_on_the_results": {"notes": ["Without the coupling, neither edge is a threefold level that lies clear of the other bands, so no split-off energy is given."]}, "run_times": {"this_property": ["r²SCAN+SOC single point with band energies (7 atoms, 48 k-points, with a search for the band edges over many further k-points): 7 s on 16 vCPUs (AMD EPYC)."]}}